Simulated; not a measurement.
{"material": "amorphous SiO₂/largely crystalline HfO₂ with an oxide layer of 50% Gd and 50% Sm, at 3.6×10¹⁴ cations/cm²", "family": "thinner and thicker dipole layers between amorphous silica and largely crystalline hafnia", "design": {"dopant": "Sm", "codopant": "Gd", "share": 50, "cations": 4}, "added_cations_1e14_per_cm2": {"Gd": 1.81, "Sm": 1.81}, "method": "Learned potentials made this structure. NEP89 quenched the two films, and PET-MAD relaxed them, and then, with every mass set to 25 u, melted the middle of the stack at 5000 K, held it at 3200 K for 4.5 ps, cooled it to 1400 K in 9 ps and then to 100 K, and relaxed it. r²SCAN in VASP at 420 eV (PAW, Γ point, dipole correction) then relaxed it for up to 12 steps, towards 0.12 eV/Å. Atoms tagged 0 stayed where the potentials put them, and those tagged 2 moved as one body. A threshold shift is the vacuum step of a blank, which is the same stack with a layer of HfO₂, less this stack's. The learned potential is poor for open 4f shells, so it melted Y in place of Gd, and only the DFT relaxation tells the two apart. There Gd is trivalent, with its 4f electrons held in the core, so their levels are left out of the gap. The learned potential is poor for open 4f shells, so it melted Y in place of Sm, and only the DFT relaxation tells the two apart. There Sm is trivalent, with its 4f electrons held in the core, so their levels are left out of the gap. Our DFT code has no PAW file of Eu, Gd or Yb with 4f in the core, so VASP calculated these cells. The undoped ones are our DFT code's. The blank's layer has as many cations as this one. What HSE06 adds to the blank is taken from a blank with eight. No cell was tested for whether bonds still join the silica to the hafnia.", "check_against_measurements": "At this dose the method failed its check. With La, Al and Y, mean shifts from the blank were 0.165 V off, where predicting no shift gives 0.166, though the three came out in the measured order. From the stack with no layer, which wasn't the check's zero, they were 0.05 V off. The measured values were interpolated or scaled from other doses, and the other elements and quantities are unchecked at this one. Measured with Gd alone, in other stacks: about −0.35 V from a cap of unknown dose, though +0.11 V without the gate's silicon overlayer (Caraveo-Frescas et al., Applied Physics Letters, 2012). No measured shift was compared for Sm.", "limits": "There is no silicon channel, gate metal or fixed charge, and the layer was put at the interface by hand. The potentials have no explicit long-range electrostatics. PET-MAD's energies favour large dipoles more than r²SCAN's do, so it probably exaggerates differences between layers. The slab's free faces can set its gap. The melt's height is fixed by an assumed volume for each oxide, which the added thickness mostly repeats.", "note": "This is one small glass. Its step scatters from glass to glass by 0.6 to 1.2 V, depending on the layer, so only the mean of many is a prediction. A state's shares are of its weight inside VASP's PAW spheres, and another division would give other shares.", "caution": "Some of these results are doubtful; see the notes after them.", "zero_of_the_shifts": "The blank only adds HfO₂ to HfO₂, which should shift nothing, yet its vacuum step lies 0.21 ± 0.05 V from that of the stack with no layer, for an unknown cause. So the zero of these shifts is unsure by about that much, and those from the blank were mostly more negative than the measured ones.", "threshold_shift_of_all_cells_V": {"mean": -0.301, "standard_error": 0.076, "cells": 128, "mean_from_the_stack_with_no_layer": -0.088}, "r2SCAN": {"vacuum_step_hafnia_less_silica_eV": -1.182, "slab_gap_eV": 3.948, "highest_filled_state_shares": {"O": 0.87, "Si": 0.0, "Hf": 0.01, "Sm": 0.06, "Gd": 0.05}, "lowest_empty_state_shares": {"O": 0.15, "Si": 0.0, "Hf": 0.85, "Sm": 0.0, "Gd": 0.0}, "threshold_shift_V": -0.605, "largest_force_left_eV_per_angstrom": 0.124, "dopants": {"Gd": {"effective_coordination_number": 4.87, "oxygen_bond_angstrom": 2.257, "share_of_its_oxygens_on_Si": 0.45, "share_of_its_oxygens_on_Hf": 0.55}, "Sm": {"effective_coordination_number": 5.56, "oxygen_bond_angstrom": 2.331, "share_of_its_oxygens_on_Si": 0.33, "share_of_its_oxygens_on_Hf": 0.5}}, "Si_O_Si_bridges": 45, "oxygens_on_one_Si": 6, "O_O_bonds": 0}, "structure_from_the_learned_potentials": {"cell_angstrom": [10.5, 10.5, 28.0], "elements": "O O O O O Si Si O Si Si Si Si O O O O O O Si O O O Si O Si Si O Si Si O O O O O O Si O O O O Si O O O O Si Si Si O O O Si Si Si O O O O O O O Si O O O Si O O Si Si O O Hf O O O Hf Hf O O O O Hf O O Hf O O Hf O Hf O O O Hf O O O O O Hf Hf O O O O O O O Hf O O O O O O O Hf Hf Hf Hf O O O O O Hf O O Hf Hf O O Hf Hf O O Hf Hf O Hf Hf O O Sm O O Sm O Gd O Gd O O", "tags": "0001110111010010110000111011001110100011000101001010110000100111100011111221121121211121112222111222211222222112111211222111222222121121121112211111111111", "positions_angstrom": [[0.65, 7.372, 8.644], [7.923, 1.244, 8.872], [8.606, 9.774, 5.859], [1.624, 3.365, 13.083], [2.735, 10.11, 11.043], [7.824, 6.714, 10.035], [7.054, 9.508, 6.302], [6.679, 7.241, 11.093], [8.04, 2.827, 9.229], [5.415, 6.335, 11.64], [3.577, 5.791, 7.234], [3.07, 10.006, 12.634], [9.646, 9.429, 8.167], [1.666, 3.479, 5.307], [9.017, 7.764, 10.169], [0.365, 2.667, 7.405], [8.738, 7.023, 17.151], [5.72, 4.745, 11.964], [6.63, 6.561, 7.037], [2.725, 1.775, 6.929], [2.504, 6.864, 6.635], [7.392, 6.573, 8.482], [1.188, 1.773, 12.951], [0.929, 1.451, 11.343], [5.464, 3.412, 11.043], [6.426, 0.661, 8.61], [5.705, 0.374, 10.052], [8.974, 4.158, 11.517], [10.016, 9.482, 6.599], [9.395, 3.806, 5.535], [9.214, 3.053, 10.326], [10.237, 4.945, 12.143], [4.731, 10.044, 12.568], [0.58, 0.2, 6.416], [7.149, 0.128, 12.388], [1.262, 1.297, 7.419], [8.175, 3.65, 7.848], [7.003, 2.709, 5.608], [6.612, 3.218, 9.927], [8.205, 5.296, 10.651], [0.353, 3.848, 6.259], [1.536, 0.612, 8.847], [5.041, 6.431, 7.326], [7.222, 6.059, 14.355], [3.737, 4.37, 6.488], [1.862, 7.525, 14.347], [5.783, 1.675, 5.918], [3.136, 2.977, 5.923], [8.237, 3.504, 12.79], [4.432, 2.27, 5.19], [10.395, 1.367, 13.791], [7.929, 3.869, 6.261], [3.308, 5.135, 10.161], [1.372, 0.21, 10.405], [6.676, 9.743, 7.875], [6.801, 7.912, 6.132], [5.627, 1.62, 7.552], [6.175, 0.134, 5.476], [4.065, 3.697, 10.271], [0.434, 5.36, 6.875], [0.163, 8.031, 6.182], [10.198, 8.49, 9.357], [0.354, 9.449, 10.46], [5.354, 2.096, 11.973], [4.335, 6.349, 10.461], [0.928, 6.899, 7.088], [2.892, 5.455, 8.666], [7.207, 5.324, 6.15], [5.754, 0.536, 11.689], [1.29, 4.869, 12.554], [2.088, 5.159, 11.179], [1.616, 6.094, 13.565], [0.032, 2.866, 16.906], [1.574, 0.209, 20.797], [10.319, 8.315, 22.807], [6.803, 6.653, 19.113], [8.195, 4.371, 14.719], [3.322, 1.626, 21.28], [3.304, 1.133, 19.071], [10.181, 4.157, 18.418], [6.823, 0.256, 22.752], [4.933, 3.901, 16.953], [10.32, 6.874, 21.283], [3.327, 6.553, 19.128], [2.502, 0.854, 13.358], [8.481, 5.498, 18.561], [5.07, 7.989, 20.993], [2.408, 8.694, 13.318], [1.402, 0.173, 18.629], [7.091, 9.67, 18.39], [5.071, 9.462, 22.382], [8.582, 5.461, 20.797], [3.321, 0.257, 22.753], [8.568, 7.987, 20.995], [3.376, 2.633, 17.532], [1.9, 8.942, 17.824], [7.087, 2.742, 15.138], [6.817, 8.315, 22.81], [5.07, 2.74, 20.99], [6.822, 5.505, 22.752], [5.071, 4.212, 22.38], [1.526, 5.143, 18.694], [10.016, 3.787, 15.295], [10.324, 5.506, 22.757], [3.321, 5.507, 22.755], [3.322, 8.317, 22.808], [8.582, 0.209, 20.797], [1.573, 5.459, 20.798], [10.323, 0.255, 22.755], [0.068, 7.833, 17.198], [6.806, 4.096, 18.891], [8.571, 2.738, 20.995], [1.545, 6.454, 17.237], [10.383, 1.45, 19.189], [1.593, 1.4, 17.063], [1.57, 7.987, 20.996], [10.036, 9.62, 18.087], [3.338, 7.602, 17.347], [3.319, 6.877, 21.282], [6.818, 6.876, 21.283], [1.571, 9.462, 22.382], [3.119, 7.202, 15.34], [8.673, 1.753, 17.113], [0.587, 7.989, 15.235], [5.076, 0.213, 20.797], [10.323, 3.065, 22.804], [8.571, 9.461, 22.382], [6.819, 3.066, 22.806], [1.574, 2.738, 20.993], [1.573, 4.211, 22.382], [8.616, 0.434, 18.66], [3.323, 3.065, 22.807], [6.852, 1.542, 19.129], [5.115, 5.18, 18.71], [6.82, 1.628, 21.281], [10.348, 6.631, 19.142], [5.636, 8.114, 15.251], [8.574, 4.211, 22.382], [5.282, 0.154, 18.683], [5.112, 1.422, 17.156], [6.771, 2.833, 17.23], [10.322, 1.624, 21.28], [5.072, 5.462, 20.796], [3.368, 3.953, 19.04], [6.762, 8.05, 17.044], [4.941, 7.05, 12.961], [7.889, 9.666, 14.969], [6.774, 8.525, 13.561], [5.068, 6.443, 17.128], [5.056, 6.079, 14.909], [7.897, 4.546, 16.785], [8.287, 1.06, 14.104], [4.634, 9.023, 17.857], [1.847, 3.868, 17.03]]}, "structure_after_r2SCAN": {"cell_angstrom": [10.5, 10.5, 28.0], "elements": "O O O O O Si Si O Si Si Si Si O O O O O O Si O O O Si O Si Si O Si Si O O O O O O Si O O O O Si O O O O Si Si Si O O O Si Si Si O O O O O O O Si O O O Si O O Si Si O O Hf O O O Hf Hf O O O O Hf O O Hf O O Hf O Hf O O O Hf O O O O O Hf Hf O O O O O O O Hf O O O O O O O Hf Hf Hf Hf O O O O O Hf O O Hf Hf O O Hf Hf O O Hf Hf O Hf Hf O O Sm O O Sm O Gd O Gd O O", "tags": "0001110111010010110000111011001110100011000101001010110000100111100011111221121121211121112222111222211222222112111211222111222222121121121112211111111111", "positions_angstrom": [[0.65, 7.372, 8.644], [7.923, 1.244, 8.872], [8.606, 9.774, 5.859], [1.84, 3.37, 13.044], [2.851, 10.159, 10.959], [7.88, 6.734, 10.009], [7.054, 9.508, 6.302], [6.713, 7.254, 11.023], [8.088, 2.825, 9.227], [5.454, 6.376, 11.609], [3.577, 5.791, 7.234], [3.216, 10.01, 12.539], [9.646, 9.429, 8.167], [1.666, 3.479, 5.307], [9.024, 7.834, 10.168], [0.365, 2.667, 7.405], [9.163, 7.392, 17.008], [5.802, 4.799, 11.934], [6.63, 6.561, 7.037], [2.725, 1.775, 6.929], [2.504, 6.864, 6.635], [7.392, 6.573, 8.482], [1.346, 1.792, 12.945], [1.004, 1.444, 11.36], [5.524, 3.465, 11.037], [6.426, 0.661, 8.61], [5.721, 0.417, 10.049], [9.098, 4.184, 11.482], [10.016, 9.482, 6.599], [9.395, 3.806, 5.535], [9.305, 3.087, 10.275], [10.34, 4.933, 12.225], [4.868, 10.082, 12.499], [0.58, 0.2, 6.416], [7.287, 0.314, 12.317], [1.262, 1.297, 7.419], [8.175, 3.65, 7.848], [7.003, 2.709, 5.608], [6.691, 3.25, 9.954], [8.363, 5.356, 10.64], [0.353, 3.848, 6.259], [1.536, 0.612, 8.847], [5.041, 6.431, 7.326], [7.558, 6.296, 14.154], [3.737, 4.37, 6.488], [2.123, 7.567, 14.274], [5.783, 1.675, 5.918], [3.136, 2.977, 5.923], [8.351, 3.538, 12.752], [4.432, 2.27, 5.19], [10.563, 1.489, 13.834], [7.929, 3.869, 6.261], [3.339, 5.155, 10.153], [1.44, 0.216, 10.402], [6.676, 9.743, 7.875], [6.801, 7.912, 6.132], [5.627, 1.62, 7.552], [6.175, 0.134, 5.476], [4.133, 3.737, 10.249], [0.434, 5.36, 6.875], [0.163, 8.031, 6.182], [10.232, 8.515, 9.362], [0.438, 9.44, 10.465], [5.388, 2.16, 11.977], [4.347, 6.382, 10.456], [0.928, 6.899, 7.088], [2.892, 5.455, 8.666], [7.207, 5.324, 6.15], [5.849, 0.627, 11.667], [1.42, 4.879, 12.587], [2.117, 5.168, 11.161], [1.792, 6.099, 13.585], [0.401, 3.259, 16.838], [1.974, 0.68, 20.629], [10.718, 8.785, 22.639], [7.208, 7.097, 18.983], [8.558, 4.644, 14.596], [3.721, 2.096, 21.112], [3.681, 1.594, 18.93], [10.546, 4.622, 18.285], [7.222, 0.726, 22.584], [5.295, 4.355, 16.814], [10.719, 7.345, 21.115], [3.741, 7.049, 18.981], [2.629, 0.823, 13.316], [8.845, 5.935, 18.409], [5.47, 8.459, 20.825], [2.587, 8.655, 13.134], [1.791, 0.594, 18.466], [7.459, 10.146, 18.263], [5.47, 9.933, 22.214], [8.981, 5.931, 20.629], [3.72, 0.727, 22.585], [8.967, 8.457, 20.827], [3.749, 3.089, 17.43], [2.288, 9.389, 17.611], [7.38, 3.093, 15.094], [7.216, 8.785, 22.642], [5.47, 3.211, 20.822], [7.222, 5.976, 22.584], [5.471, 4.682, 22.212], [1.9, 5.577, 18.57], [10.374, 4.089, 15.182], [10.723, 5.976, 22.589], [3.721, 5.978, 22.587], [3.721, 8.787, 22.64], [8.982, 0.679, 20.629], [1.973, 5.93, 20.63], [10.723, 0.725, 22.587], [0.461, 8.238, 17.114], [7.182, 4.557, 18.753], [8.971, 3.208, 20.827], [1.955, 6.892, 17.168], [10.781, 1.907, 19.011], [1.979, 1.828, 16.928], [1.97, 8.458, 20.828], [10.424, 10.058, 17.959], [3.742, 8.036, 17.165], [3.719, 7.347, 21.114], [7.218, 7.346, 21.115], [1.971, 9.932, 22.214], [3.418, 7.328, 15.235], [9.034, 2.174, 16.996], [0.897, 8.177, 15.143], [5.475, 0.684, 20.629], [10.722, 3.535, 22.636], [8.971, 9.931, 22.214], [7.219, 3.537, 22.638], [1.973, 3.208, 20.825], [1.973, 4.681, 22.214], [9.002, 0.862, 18.529], [3.723, 3.536, 22.638], [7.241, 1.999, 18.985], [5.5, 5.651, 18.592], [7.22, 2.098, 21.113], [10.737, 7.095, 19.004], [5.822, 8.309, 15.056], [8.974, 4.682, 22.214], [5.663, 0.584, 18.532], [5.484, 1.884, 17.047], [7.136, 3.257, 17.146], [10.722, 2.095, 21.112], [5.472, 5.932, 20.628], [3.76, 4.419, 18.914], [7.194, 8.544, 16.756], [5.046, 7.088, 12.94], [8.077, 9.836, 14.943], [7.011, 8.606, 13.351], [5.446, 6.882, 17.036], [5.379, 6.154, 14.915], [8.244, 4.955, 16.618], [8.429, 1.293, 14.062], [4.994, 9.517, 17.628], [2.199, 4.286, 16.945]]}, "notes_on_the_results": {"known_limit": "Where our DFT code holds a lanthanide's 4f shell in the core, it uses pslibrary's PAW files with an added f projector. That projector was set by agreement with VASP, so a repeat in VASP isn't wholly independent. "}, "run_times": ["melt and quench of 2 cells with the learned potential PET-MAD, 64 runs (154 atoms): 2,703 to 4,880 s each on 4 vCPUs (AMD EPYC).", "r²SCAN relaxation in VASP, 128 runs (154 atoms): 825 to 3,685 s each on 16 vCPUs (AMD EPYC, Intel Xeon).", "HSE06 single point in VASP, 4 runs (154 atoms): 1,452 to 1,565 s each on 16 vCPUs (AMD EPYC)."]}